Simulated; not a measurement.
{"formula": "C10H14O3S2", "space_group": "P2_1", "property": "band gap under pressure", "method": {"name": "r²SCAN+rVV10, from cells of slightly less and more volume with the shape and atoms relaxed, at 0 K", "program": "dft", "known_error": "In our tests of r²SCAN on nine mostly stiff crystals without moments, the gap's dE/d ln V was on average 1.0 eV from the measured one and its dE/dP 7 meV per GPa, though a soft crystal's error per GPa can be many times that."}, "notes": ["Its molecules, chains or layers are only weakly bound to one another, so the modulus, and any slope per GPa, is rough.", "The remaining notes are on the crystal's structure and ground state.", "In a crystal of molecules, the gap in r²SCAN+rVV10 was typically 35 to 45% narrower than by G₀W₀ in our tests."], "caution": "Some of these results are doubtful; see the notes after them.", "values": {"gap_slope_with_pressure_meV_per_GPa": -105, "gap_slope_with_log_volume_eV": 1.31, "least_direct_gap_slope_with_log_volume_eV": 0.48, "hydrostatic_bulk_modulus_GPa": 12.4}, "structure": {"cell": {"a": 5.151, "b": 9.799, "c": 10.791, "beta": 95.98}, "sites": [["C", "2a", 0.0216, 0, 0.1051], ["C", "2a", 0.1079, 0.9138, 0.2189], ["C", "2a", 0.0818, 0.7215, 0.7453], ["C", "2a", 0.2239, 0.9969, 0.3294], ["C", "2a", 0.2616, 0.8356, 0.7198], ["C", "2a", 0.2731, 0.9589, 0.8058], ["C", "2a", 0.3475, 0.0864, 0.737], ["C", "2a", 0.3902, 0.4393, 0.3864], ["C", "2a", 0.4221, 0.5616, 0.3347], ["C", "2a", 0.4305, 0.8285, 0.6325], ["H", "2a", 0.0968, 0.2602, 0.2195], ["H", "2a", 0.0583, 0.436, 0.9726], ["H", "2a", 0.0558, 0.3521, 0.7568], ["H", "2a", 0.0812, 0.9768, 0.8386], ["H", "2a", 0.178, 0.0634, 0.0745], ["H", "2a", 0.1806, 0.1095, 0.6675], ["H", "2a", 0.2574, 0.8434, 0.1926], ["H", "2a", 0.2357, 0.4207, 0.4453], ["H", "2a", 0.2847, 0.9309, 0.4086], ["H", "2a", 0.2949, 0.6474, 0.3486], ["H", "2a", 0.3957, 0.054, 0.3076], ["H", "2a", 0.4102, 0.8597, 0.9543], ["H", "2a", 0.4398, 0.7379, 0.5752], ["H", "2a", 0.5073, 0.1786, 0.8867], ["O", "2a", 0.2521, 0.7075, 0.9877], ["O", "2a", 0.3768, 0.2001, 0.8168], ["O", "2a", 0.4661, 0.9396, 0.9094], ["S", "2a", 0.0049, 0.6139, 0.6105], ["S", "2a", 0.243, 0.6154, 0.874]], "relaxed_in": "r²SCAN+rVV10", "starting_structure": "a measured one from the Crystallography Open Database"}, "ground_state": {"method": "r²SCAN+rVV10", "program": "dft", "energy_above_hull_meV_per_atom": 211, "band_gap_eV": 2.75, "magnetic_order": "none"}, "notes_on_the_results": {"notes": ["With 2% less and more volume (steps of 0.02 in ln V), and the shape and atoms relaxed, the pressure changes by +0.27 and −0.23 GPa, which is a bulk modulus of 12.4 GPa. Each 1% of volume changes a by 0.45%, b by 0.25% and c by 0.34%, and the angles too.", "The r²SCAN+rVV10 gap changes by −27 meV when squeezed and by +26 meV when stretched, so dE/d ln V is 1.31 eV and dE/dP is −105.2 meV per GPa.", "The least direct gap changes by −9 meV when squeezed and by +10 meV when stretched, so its dE/d ln V is 0.48 eV and its dE/dP is −38.3 meV per GPa.", "A slope of under 1 eV in the volume is within the method's error, so even its sign is unsure.", "The remaining notes are on the crystal's structure and ground state.", "Its volume ends 6% smaller than in the measured structure from which it began. The calculation leaves out thermal and zero-point expansion."]}, "run_times": {"this_property": ["r²SCAN+rVV10 relaxation in a fixed cell, 9 runs (58 atoms, 72 k-points): from 40 s (1 step) to 3.3 min (10 steps) on 16 vCPUs (Intel Xeon), summing to 15 min.", "r²SCAN+rVV10 single point with band energies, 3 runs (58 atoms, 20 k-points, bands at 74 k-points): 23 to 46 s each on 16 vCPUs, summing to 1.8 min.", "Together these used 4.5 vCPU-hours."]}}